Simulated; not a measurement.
{"formula": "NpPuN3", "space_group": "C2/m", "property": "plasma frequency and Fermi velocity", "method": {"name": "r²SCAN", "program": "The DFT code and BoltzTraP2 26.3.1", "known_error": "In our tests on 28 metals, its plasma frequencies missed the measured ones by 13% in the median and were mostly too high, most of all in the magnets Fe and FeSn, at 1.7 and 2.6 times the measured."}, "notes": ["BoltzTraP2 interpolated the bands from 2953 irreducible k-points. The sums over the Fermi surface are at 300 K, without spin–orbit coupling. The plasma frequency is Drude's, unscreened. All electrons are taken to have one mean free path λ, which isn't calculated. Correlations that make electrons heavier are left out.", "In reality an actinide's 5f bands are much changed by spin–orbit coupling and by correlation, which are left out, so these figures are only a rough guide wherever those bands reach the Fermi level.", "These are the figures of the magnetic order that is given, and can change much with that order.", "The remaining notes are on the crystal's structure and ground state.", "A partly filled 5f shell has several states in r²SCAN, and a calculation can end in one that is up to 0.1 eV per atom above the lowest, with another gap and another ranking of the magnetic orders. In our tests, r²SCAN's volumes for metals with moments on uranium, plutonium or americium ran from 6% too small to 15% too large.", "The ground state's moments on neptunium and plutonium are the spins alone, without the orbital moments that spin–orbit coupling brings. The real moments on neptunium and plutonium, and their order, may be quite different, and in many such metals they vanish.", "DFT can miss strong correlation in the 5f bands of neptunium and plutonium, so the real states at the Fermi level may be quite different.", "r²SCAN can give a metal moments that are too large, or that the real one lacks, and can choose the wrong order."], "values": {"plasma_frequency_eV": 0.88, "rms_fermi_velocity_1e5_m_per_s": 1.12, "resistivity_times_mean_free_path_1e-16_ohm_m2": 77.0, "lowest_plasma_frequency_eV": 0.76, "highest_plasma_frequency_eV": 1.05, "resistivity_times_mean_free_path_along_best_axis_1e-16_ohm_m2": 57.3, "resistivity_times_mean_free_path_along_worst_axis_1e-16_ohm_m2": 102, "spin_polarisation_of_current_percent": 100}, "structure": {"cell": {"a": 12.167, "b": 3.877, "c": 6.531, "beta": 96.91}, "sites": [["Np", "4i", 0.1301, 0, 0.4065], ["Pu", "4i", 0.3641, 0, 0.1306], ["N", "4i", 0.058, 0, 0.6945], ["N", "4i", 0.1782, 0, 0.1007], ["N", "4i", 0.3206, 0, 0.464]], "relaxed_in": "r²SCAN", "starting_structure": "a calculated one from the Alexandria database"}, "ground_state": {"method": "r²SCAN", "program": "dft", "energy_above_hull_meV_per_atom": 88, "magnetic_order": "ferromagnetic"}, "notes_on_the_results": {"notes": ["The plasma frequency is 1.05 eV along b, 0.81 at 2° from c and 0.76 at 2° from the normal to the bc plane, with a root mean square of 0.88.", "The resistivity times λ is 57.3 × 10⁻¹⁶ Ω m² along b, 85.6 at 9° from the normal to the ab plane and 102 at 9° from a, with a harmonic mean of 77.0.", "The mean plasma frequency is 0.88 eV for the majority spin and 0.00 eV for the minority spin, which add in squares. In these sums the two spins have 0.36 and 0.00 states per eV and atom. With one relaxation time, the current's spin polarisation is 100%, in favour of the majority spin."]}, "run_times": {"this_property": ["r²SCAN single point with band energies, 13 runs (10 atoms, 640 k-points, spin-polarised): from 1.9 min (bands at 148 k-points) to 3.0 min (bands at 320 k-points) on 16 vCPUs (Intel Xeon), summing to 31 min.", "BoltzTraP2, band interpolation and Boltzmann transport, 4 runs (10 atoms, 10 bands): from 6 s (148 irreducible k-points) to 47 s (2,953 irreducible k-points) on 4 vCPUs (AMD EPYC), summing to 69 s.", "Together these used 8.3 vCPU-hours."]}}